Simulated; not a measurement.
{"formula": "CoO", "space_group": "R-3m", "property": "the electronic and static permittivities, Born charges and optical vibrations at Γ", "method": {"name": "the dielectric response, starting from the crystal as relaxed in r²SCAN+U (U = 2.3 eV on Co)", "program": "our DFT code", "run_in": "r²SCAN+U, with HSE06's ε∞", "as_run": ["Our DFT code calculated the vibrations at Γ and the Born charges in r²SCAN+U, from the forces and the Berry phases with atoms moved, for the relaxed crystal, in its magnetic order. Perturbation theory here doesn't take that functional with spin, so the electronic permittivity is HSE06's, on the same structure. In our tests HSE06's electronic permittivity was 5% below the measured one in MnO, and 7 to 25% below PBEsol+U's in four oxides."], "by_quantity": ["birefringence: HSE06, on the structure from r²SCAN+U, of the electrons alone, at long wavelengths; in size", "electronic permittivity: HSE06, on the structure from r²SCAN+U", "refractive index: HSE06, on the structure from r²SCAN+U, of the electrons alone, at long wavelengths"], "in_general": "Perturbation theory gives the electronic permittivity and, except in most magnets, the Born charges. Where it can't take the ground state's functional, another stands in. Harmonic vibrations give the ions' part. Against measurements, r²SCAN's electronic permittivity was typically 5% off (HSE06's 2%), at worst 31% high or 66% low, and the top frequency 3%. Across 120 crystals, r²SCAN's static permittivity was typically 4% off below 20, and 21% above. Our DFT code gives the electrons' response and force constants. A repeat uses VASP. Our own scripts take slopes where runs give only forces or Berry phases, impose symmetry and sum rules, find the modes, and apply Gonze and Lee's formulas."}, "notes": ["Our DFT code calculated the vibrations at Γ and the Born charges in r²SCAN+U, from the forces and the Berry phases with atoms moved, for the relaxed crystal, in its magnetic order. Perturbation theory here doesn't take that functional with spin, so the electronic permittivity is HSE06's, on the same structure. In our tests HSE06's electronic permittivity was 5% below the measured one in MnO, and 7 to 25% below PBEsol+U's in four oxides."], "values": {"electronic_permittivity": "4.91 (in HSE06, on the structure from r²SCAN+U)", "static_permittivity": 13.7, "refractive_index": "2.216 (in HSE06, on the structure from r²SCAN+U)", "birefringence": "0.012 (in HSE06, on the structure from r²SCAN+U)", "lowest_optical_vibration_at_Γ_in_cm⁻¹": "306 (in r²SCAN+U)", "highest_vibration_at_Γ_without_the_longitudinal_shift_in_cm⁻¹": "371 (in r²SCAN+U)", "highest_vibration_at_Γ_with_the_longitudinal_shift_in_cm⁻¹": 581}, "structure": {"cell": {"a": 3.025, "c": 7.321}, "sites": [["Co", "3a", 0, 0, 0], ["O", "3b", 0, 0, 0.5]], "relaxed_in": "r²SCAN+U (U = 2.3 eV on Co)", "starting_structure": "a measured one from the Crystallography Open Database"}, "notes_on_the_results": {"notes": ["Electronic permittivity ε∞, with the ions held: 4.93 in the plane of a and b and 4.88 along c, with a mean of 4.91. Well below the gap and above the vibrations, the mean gives a refractive index of 2.216, and the birefringence is 0.012, with the lower index for a field along c.", "Born charges in e, as means over directions: Co +2.26, O −2.26.", "Static permittivity, with the ions free and the cell held: 12.1 in the plane of a and b and 16.9 along c, with a mean of 13.7. Of the 8.75 that the ions add to the mean, 4.75 comes from the vibration at 371 cm⁻¹ (kinetic energy 79% O and 21% Co) and 4.00 from that at 306 cm⁻¹ (79% O and 21% Co). The polar vibrations' mean frequency, weighted by what each adds and taken over inverse squares, is 337 cm⁻¹.", "Optical vibrations at Γ, without the longitudinal shift, in cm⁻¹: 306*, 371* (×2). Those marked * are infrared-active. The lowest one's kinetic energy is 79% O and 21% Co, and the highest one's 79% O and 21% Co. With the field that a long polar wave brings, the highest frequency in any direction is 581 cm⁻¹.", "For comparison, the crystal was relaxed again and calculated wholly in PBEsol, with a U of 3.32 eV on Co. Its volume there is 1.8% smaller, and its space group is Fm-3m. That gives a mean electronic permittivity of 6.57 and a static one of 15.5, with the lowest vibration at 345 cm⁻¹."]}, "run_times": {"this_calculation": ["Our DFT code, r²SCAN+U finite-difference Γ-point phonons with their ground state (4 atoms, 256 k-points, spin-polarised): 76 s on 4 vCPUs (Intel Xeon).", "Our DFT code, r²SCAN+U single point with Berry-phase polarisation, 3 runs (4 atoms, 8×8×8 k-mesh, spin-polarised): 9 to 33 s each on 4 vCPUs (Intel Xeon), summing to 71 s.", "Our DFT code, HSE06 single point (4 atoms, 64 k-points, spin-polarised): 26 s on 16 vCPUs (Intel Xeon).", "Our DFT code, HSE06 DFPT permittivity and Born charges with their ground state (4 atoms, 64 k-points, 128-point k-mesh for the field's response in a reduced basis, 1,536-point k-mesh for the sum of the electric susceptibility, 48-point k-mesh for the exact exchange in that response, spin-polarised): 12 min on 16 vCPUs (Intel Xeon).", "Our DFT code, PBEsol+U single point, 6 runs (4 atoms, spin-polarised): from 2 s (200 k-points, light settings) to 9 s (256 k-points) on 4 vCPUs (Intel Xeon), summing to 30 s.", "Our DFT code, PBEsol+U search for the lowest filling of the orbitals, 2 runs (4 atoms, 64 k-points, spin-polarised, light settings): 2 to 12 s each on 4 vCPUs.", "Our DFT code, PBEsol+U relaxation (4 atoms, 256 k-points, spin-polarised, 5 steps): 7 s on 4 vCPUs (Intel Xeon).", "Our DFT code, PBEsol+U single point with band energies, 3 runs (4 atoms, 1,323 k-points, spin-polarised): from 5 s (bands at 17 k-points) to 8 s (bands at 156 k-points) on 4 vCPUs (Intel Xeon), summing to 18 s.", "Our DFT code, PBEsol+U DFPT Γ-point phonons, permittivity and Born charges with their ground state (4 atoms, 392 k-points, 392-point k-mesh for the field's response in a reduced basis, 1,536-point k-mesh for the sum of the electric susceptibility, spin-polarised): 1.9 min on 4 vCPUs (Intel Xeon).", "Together these used 3.6 vCPU-hours."]}}